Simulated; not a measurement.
{"formula": "BaIrO3", "space_group": "Pm-3m", "property": "relaxed structure and ground state", "method": {"name": "r²SCAN0", "program": "dft", "in_general": "The crystal is relaxed with density functional theory in a plane-wave PAW code, using r²SCAN0, a hybrid of r²SCAN with a quarter of exact exchange, with spin. DFT starts from a learned potential's guess (PET-MAD or PET-OMat) where that lies near the starting structure, and from the starting structure too where the guess goes far. A few collinear magnetic orders are tried wherever a moment survives, and the relaxation keeps the starting symmetry unless such an order lowers it. All this is at 0 K, for perfectly ordered crystals, without zero-point energy, spin–orbit coupling, a Hubbard U or long-range dispersion forces. Here r²SCAN relaxes each crystal first and searches its magnetic orders. r²SCAN0 then relaxes it again on a coarser k-mesh, and its energy is corrected to the usual mesh by the change that r²SCAN shows between the two. In HSE06, where we tested it, that leaves an error of about 2 meV per atom in an insulator, and up to 20 in a metal. Where both functionals give a crystal no moments and a gap of over 0.15 eV, and r²SCAN shows that the coarser mesh displaces its structure, that is corrected in the same way."}, "caution": "Some of these results are doubtful; see the notes after them.", "values": {"volume_Å3_per_atom": 12.81, "density_g_per_cm3": 9.79, "formation_energy_eV_per_atom": -1.695, "band_gap_eV": 0.0, "magnetic_order": "ferromagnetic", "net_spin_moment_μB_per_formula_unit": 1.0, "largest_atomic_spin_moment_μB": 0.47}, "structure": {"cell": {"a": 4.001}, "sites": [["Ba", "1a", 0, 0, 0], ["Ir", "1b", 0.5, 0.5, 0.5], ["O", "3c", 0, 0.5, 0.5]], "relaxed_in": "r²SCAN0", "starting_structure": "a calculated one from the Materials Project", "before_relaxation": {"space_group": "Pm-3m", "cell": {"a": 4.077}, "sites": [["Ba", "1a", 0, 0, 0], ["Ir", "1b", 0.5, 0.5, 0.5], ["O", "3c", 0, 0.5, 0.5]]}}, "notes_on_the_results": {"notes": ["Relaxed BaIrO₃: space group Pm-3m, 5 atoms in the primitive cell, 12.81 Å³ per atom, 9.79 g/cm³", "Neighbours: Ba has 12 O at 2.83 Å [BaO₁₂ cuboctahedron]. Ir has 6 O at 2.00 Å [IrO₆ octahedron]. O has 2 Ir at 2.00 Å (180° apart) and 4 Ba at 2.83 Å. The shortest Ba–Ir distance is 3.46 Å.", "Formation energy: −1.695 eV per atom, from bcc Ba (space group Im-3m), fcc Ir (space group Fm-3m) and O₂ molecules.", "Magnetism: ferromagnetic, with a net moment of 1.00 μB per formula unit (μ₀M = 0.182 T). The pairs that O bridges at over 140° are Ir–O–Ir at 4.00 Å (180°). The moments within atomic spheres, whose radii are about 0.4 of each atom's shortest bond and so grow with it, are Ir 0.47; O 0.17 and 0.04 μB. r²SCAN searched the magnetic orders from nine collinear starts, and its best with opposed spins was then relaxed in r²SCAN0 too. In r²SCAN0 that lies 76 meV per Ir above parallel spins, give or take 250 on these k-meshes, which is too little to rank them. In r²SCAN itself, the best order with opposed spins lies 3.9 meV per Ir below parallel spins.", "This order strains the crystal by up to 1.8%, which is averaged out in the structure above. Before that averaging, Ir has 6 O (4 at 1.98 and 2 at 2.04 Å).", "r²SCAN0 began from r²SCAN's result, and ran on a coarser k-mesh. r²SCAN doesn't end in one state on that mesh and on the usual one, so it can't correct the energy for that mesh, which may leave it off by up to 50 meV per atom.", "r²SCAN had relaxed the crystal to 13.05 Å³ per atom.", "Band gap (r²SCAN0): none, so it is a metal. The run keeps the crystal's symmetry, so it would miss a gap that needs orbitals or charges to order."]}, "run_times": {"this_calculation": ["The learned potential PET-MAD, first guess at the structure, which DFT may not use (5 atoms): 11 s on 4 vCPUs (AMD EPYC).", "r²SCAN single point, 34 runs: from 3 s (5 atoms, 7×7×7 k-mesh, light settings) to 32 s (10 atoms, 648 k-points, spin-polarised) on 4 vCPUs, summing to 6.0 min.", "r²SCAN single point (10 atoms, 864 k-points, spin-polarised): 8 s on 16 vCPUs (AMD EPYC).", "r²SCAN relaxation (5 atoms, 9×9×9 k-mesh, spin-polarised, 4 steps): 12 s on 4 vCPUs (Intel Xeon).", "r²SCAN relaxation, 2 runs (10 atoms, spin-polarised): 7 s (294 k-points, 5 steps) and 12 s (864 k-points, 4 steps) on 16 vCPUs (AMD EPYC).", "r²SCAN+U single point, 18 runs: from 4 s (5 atoms, 7×7×7 k-mesh, light settings) to 9 s (5 atoms, 1,372 k-points, spin-polarised) on 4 vCPUs, summing to 1.9 min.", "r²SCAN+U single point, 2 runs (spin-polarised): 7 s (10 atoms, 864 k-points) and 9 s (20 atoms, 128 k-points, light settings) on 16 vCPUs (AMD EPYC).", "r²SCAN+U search for the lowest filling of the orbitals, 2 runs (spin-polarised, light settings): 5 s (10 atoms, 18 k-points) and 31 s (5 atoms, 54 k-points) on 4 vCPUs (Intel Xeon).", "r²SCAN+U single point (5 atoms, 7×7×7 k-mesh, spin-polarised, light settings): 3 s on 4 vCPUs (Intel Xeon).", "r²SCAN0 single point, 6 runs: from 21 s (5 atoms, 256 k-points) to 6.9 min (10 atoms, 128 k-points, spin-polarised) on 16 vCPUs, summing to 15 min.", "PBEsol+U single point, 11 runs: from 4 s (5 atoms, 54 k-points) to 7 s (10 atoms, 18 k-points, spin-polarised) on 4 vCPUs (Intel Xeon), summing to 64 s.", "PBEsol+U search for the lowest filling of the orbitals, 2 runs (10 atoms, 18 k-points, spin-polarised, light settings): 22 to 65 s each on 4 vCPUs (Intel Xeon).", "r²SCAN0 relaxation, 2 runs (10 atoms, 128 k-points, spin-polarised): 5.7 min (5 steps) and 20 min (9 steps) on 16 vCPUs.", "Together these used 12 vCPU-hours."]}}